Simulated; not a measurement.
{"formula": "Ag3In(PO4)2", "space_group": "C2/m", "property": "Seebeck coefficient against doping and temperature", "of": {"carriers": "electrons"}, "method": {"name": "Boltzmann equation at a constant relaxation time, on r²SCAN's bands with spin–orbit coupling", "program": "The DFT code and BoltzTraP2 26.3.1"}, "notes": ["BoltzTraP2 interpolated the bands from 131 k-points that symmetry leaves distinct, and misses further points near the edges by about 1 meV.", "Each mass is that of one parabolic band with as many electrons and the same conductivity or Seebeck coefficient.", "The values without an axis are for grains of all orientations side by side. In so low a symmetry the axes are the conductivity's principal ones, which are found anew at each doping and temperature.", "While one sign of carrier conducts, the coefficient depends on how the relaxation time changes with energy, and not on its length. The second set of values has scattering in proportion to the density of states, which in doped crystals missed measurements by more, nearly always falling short, and sometimes had the wrong sign.", "The highest power factor is sought among the dopings of 10¹⁷ to 10²¹ per cm³ that give the coefficient the carriers' own sign, and leave the Fermi level within 0.5 eV of the gap.", "Doping only moves the Fermi level in the static crystal's bands, which is crude at 10²¹ per cm³. Phonon drag and polarons are left out, and whether the crystal can be so doped or so heated isn't calculated.", "The remaining notes are on the crystal's structure and ground state.", "r²SCAN puts Cu's and Ag's filled d levels too high, so such a compound's gap is typically 0.8 to 1.5 eV too narrow, and can close."], "caution": "Some of these results are doubtful; see the notes after them.", "values": {"net_doping_per_cm3": [1e+18, 1e+19, 1e+20, 1e+21], "seebeck_coefficient_microvolt_per_K": {"300 K": [-388, -199, -61, null], "600 K": [-479, -284, -114, null], "900 K": [-532, -336, -154, null]}, "seebeck_coefficient_with_scattering_by_density_of_states_microvolt_per_K": {"300 K": [-339, -157, -38, null], "600 K": [-429, -236, -78, null], "900 K": [-482, -286, -111, null]}, "seebeck_coefficient_by_axis_microvolt_per_K": {"best conducting": {"300 K": [-388, -199, -61, null], "600 K": [-478, -283, -113, null], "900 K": [-532, -336, -154, null]}, "second": {"300 K": [-388, -199, -61, null], "600 K": [-479, -284, -114, null], "900 K": [-533, -336, -155, null]}, "third": {"300 K": [-388, -199, -61, null], "600 K": [-478, -284, -114, null], "900 K": [-532, -336, -154, null]}}, "conductivity_over_relaxation_time_1e18_per_ohm_m_s": {"300 K": [0.063, 0.63, 6.0, null], "600 K": [0.061, 0.61, 5.8, null], "900 K": [0.059, 0.59, 5.7, null]}, "conductivity_over_relaxation_time_by_axis_1e18_per_ohm_m_s": {"best conducting": {"300 K": [0.07, 0.69, 6.6, null], "600 K": [0.068, 0.67, 6.5, null], "900 K": [0.066, 0.65, 6.3, null]}, "second": {"300 K": [0.065, 0.65, 6.2, null], "600 K": [0.064, 0.63, 6.1, null], "900 K": [0.062, 0.62, 6.0, null]}, "third": {"300 K": [0.054, 0.54, 5.1, null], "600 K": [0.052, 0.52, 5.0, null], "900 K": [0.051, 0.51, 4.9, null]}}, "fermi_level_above_the_conduction_band_bottom_eV": {"300 K": [-0.05, 0.02, 0.17, null], "600 K": [-0.16, -0.03, 0.16, null], "900 K": [-0.29, -0.1, 0.13, null]}, "conductivity_mass_in_electron_masses": {"300 K": [0.45, 0.45, 0.47, null], "600 K": [0.46, 0.46, 0.48, null], "900 K": [0.47, 0.48, 0.49, null]}, "seebeck_mass_in_electron_masses": {"300 K": [0.44, 0.44, 0.45, null], "600 K": [0.45, 0.45, 0.45, null], "900 K": [0.45, 0.45, 0.46, null]}, "highest_power_factor_over_relaxation_time_1e10_W_per_m_K2_s": {"300 K": 2.8, "600 K": 7.7, "900 K": 14}, "doping_at_that_power_factor_per_cm3": {"300 K": 3e+19, "600 K": 7e+19, "900 K": 1e+20}, "seebeck_coefficient_at_that_power_factor_microvolt_per_K": {"300 K": -133, "600 K": -133, "900 K": -134}, "gap_of_these_bands_eV": 1.75}, "structure": {"cell": {"a": 8.731, "b": 5.52, "c": 7.36, "beta": 94.56}, "sites": [["Ag", "2a", 0, 0, 0], ["Ag", "4i", 0.338, 0, 0.83], ["In", "2c", 0, 0, 0.5], ["P", "4i", 0.3385, 0, 0.2926], ["O", "4i", 0.2383, 0, 0.4528], ["O", "4i", 0.2415, 0, 0.1089], ["O", "8j", 0.0545, 0.274, 0.7032]], "relaxed_in": "r²SCAN", "starting_structure": "a calculated one from the Materials Project"}, "ground_state": {"method": "r²SCAN", "program": "dft", "energy_above_hull_meV_per_atom": 5, "magnetic_order": "none"}, "notes_on_the_results": {"notes": ["The bands have a gap of 1.75 eV, against a gap of 1.77 eV without spin–orbit coupling.", "Within 0.3 eV of their bottom, the conduction bands have minima at Γ (one valley).", "A null Seebeck coefficient at one doping is where the Fermi level would lie over 0.5 eV beyond the gap, which wasn't calculated."], "on_the_method": {"known_error": "In our only tests with gaps over 1 eV in r²SCAN, on three oxides and TiCoSb, whose gaps reach 2.2 eV, it fell short of all 14 measured coefficients, typically by a third."}}, "run_times": {"this_property": ["r²SCAN+SOC single point with band energies, 3 runs (14 atoms, 48 k-points): from 11 s (bands at 26 k-points) to 22 s (bands at 73 k-points) on 16 vCPUs (AMD EPYC), summing to 55 s.", "BoltzTraP2, band interpolation and Boltzmann transport (14 atoms, 8 bands, 131 irreducible k-points): 8 s on 4 vCPUs (Intel Xeon).", "BoltzTraP2, band interpolation and search for valleys (14 atoms, 8 bands, 131 irreducible k-points): 3 s on 4 vCPUs (Intel Xeon).", "Together these used 15 vCPU-minutes."]}}